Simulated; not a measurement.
{"material": "amorphous SiO₂/largely crystalline HfO₂ with an oxide layer of 75% B and 25% Hg", "family": "dipole layers between amorphous silica and largely crystalline hafnia", "design": {"dopant": "Hg", "codopant": "B", "share": 75}, "added_cations_1e14_per_cm2": {"B": 5.44, "Hg": 1.81}, "method": "Learned potentials made this structure. NEP89 quenched the two films, and PET-MAD relaxed them, and then, with every mass set to 25 u, melted the middle of the stack at 5000 K, held it at 3200 K for 4.5 ps, cooled it to 1400 K in 9 ps and then to 100 K, and relaxed it. r²SCAN at 500 eV (PAW, Γ point, dipole correction) then relaxed it for up to 12 steps, towards 0.12 eV/Å. Atoms tagged 0 stayed where the potentials put them, and those tagged 2 moved as one body. The undoped stacks' and crystalline oxides' values were calculated beforehand in the DFT code, with the same PAW files. A threshold shift is the vacuum step of a blank, which is the same stack with a layer of HfO₂, less this stack's.", "check_against_measurements": "This method missed its check: for six elements, differences between mean shifts were 0.32 V off, where 0.25 was allowed and predicting no change gives 0.44. That supports a large change's direction, and not its size. The other quantities are unchecked. No measured shift was compared for B. No measured shift was compared for Hg.", "limits": "There is no silicon channel, gate metal or fixed charge, and the layer was put at the interface by hand. The potentials have no explicit long-range electrostatics. PET-MAD's energies favour large dipoles more than r²SCAN's do, so it probably exaggerates differences between layers. The slab's free faces can set its gap. The melt's height is fixed by an assumed volume for each oxide, which the added thickness mostly repeats.", "note": "This is one small glass. Its step scatters from glass to glass by 0.6 to 1.2 V, depending on the layer, so only the mean of many is a prediction. A state's shares are as the DFT code divides it among the atoms, and another division would give other shares.", "zero_of_the_shifts": "The blank only adds HfO₂ to HfO₂, which should shift nothing, yet its vacuum step lies 0.26 ± 0.05 V from that of the stack with no layer, for an unknown cause. So the zero of these shifts is unsure by about that much, and those from the blank were mostly more negative than the measured ones.", "threshold_shift_of_all_cells_V": {"mean": -0.563, "standard_error": 0.1, "cells": 96, "mean_from_the_stack_with_no_layer": -0.303}, "r2SCAN": {"vacuum_step_hafnia_less_silica_eV": -1.532, "slab_gap_eV": 3.005, "highest_filled_state_shares": {"O": 0.92, "Si": 0.0, "Hf": 0.04, "B": 0.01, "Hg": 0.03}, "lowest_empty_state_shares": {"O": 0.5, "Si": 0.0, "Hf": 0.06, "B": 0.03, "Hg": 0.41}, "threshold_shift_V": 0.564, "largest_force_left_eV_per_angstrom": 0.119, "dopants": {"B": {"effective_coordination_number": 2.96, "oxygen_bond_angstrom": 1.371, "share_of_its_oxygens_on_Si": 0.29, "share_of_its_oxygens_on_Hf": 0.65}, "Hg": {"effective_coordination_number": 5.02, "oxygen_bond_angstrom": 2.343, "share_of_its_oxygens_on_Si": 0.0, "share_of_its_oxygens_on_Hf": 0.92}}, "Si_O_Si_bridges": 45, "oxygens_on_one_Si": 6, "O_O_bonds": 0}, "structure_from_the_learned_potentials": {"cell_angstrom": [10.5, 10.5, 29.0], "elements": "O O O Si O O Si O O Si Si Si O O Si Si O Si O Si O Si Si Si O O Si O Si O O O Si Si O O Si O O Si O O Si O O O O O O O O O O Si O Si Si O O Si O O O O O O O O Si O O O O Hf Hf O O O O O O O O Hf Hf O O Hf O O O Hf O O O O Hf Hf O O O O Hf O Hf O O O Hf O Hf Hf O O O O O Hf Hf Hf O O O Hf Hf O O Hf O Hf O O O Hf O Hf O O O O Hf O Hf O O B Hg B O B O O O B O B O Hg O O B O O", "tags": "0110111100111100010000100000110111010111101111010000110011100111100010102121122122212112121111111122221112222122121112211221221112222211211222111111111111111111111", "positions_angstrom": [[9.99, 1.163, 5.465], [7.417, 1.322, 11.171], [5.465, 1.016, 14.609], [6.334, 0.602, 7.254], [10.132, 8.238, 9.463], [9.429, 6.56, 17.998], [8.991, 4.212, 13.405], [1.059, 9.452, 11.307], [8.33, 4.993, 7.957], [7.31, 4.896, 9.221], [10.456, 1.342, 9.187], [4.957, 8.842, 10.019], [8.714, 9.395, 11.477], [0.072, 2.474, 10.331], [10.016, 8.405, 7.845], [2.273, 7.023, 7.075], [2.165, 5.665, 6.176], [9.798, 7.124, 13.608], [5.89, 4.426, 8.541], [10.462, 2.546, 6.254], [2.137, 4.033, 8.246], [7.879, 7.685, 6.031], [4.564, 4.197, 11.769], [8.198, 4.75, 6.34], [9.816, 9.944, 7.344], [5.176, 10.099, 6.702], [4.969, 8.501, 6.924], [7.59, 0.715, 6.236], [7.136, 2.879, 11.399], [7.044, 6.236, 10.1], [8.616, 7.689, 7.469], [5.539, 3.021, 11.225], [0.587, 3.676, 11.25], [10.187, 8.627, 11.02], [2.608, 6.528, 8.6], [7.849, 3.741, 10.213], [9.007, 10.452, 6.019], [3.935, 3.638, 13.135], [3.654, 4.711, 10.494], [7.614, 0.094, 10.134], [2.52, 1.205, 11.209], [3.49, 7.952, 6.48], [6.146, 6.676, 11.4], [10.146, 7.35, 12.029], [9.176, 0.447, 9.62], [4.48, 9.212, 16.226], [8.546, 9.016, 5.268], [9.929, 4.343, 12.122], [6.987, 0.029, 8.619], [0.841, 7.789, 7.124], [8.214, 6.169, 5.497], [1.482, 3.083, 5.893], [4.855, 7.55, 10.988], [7.777, 8.893, 12.793], [6.249, 7.796, 6.186], [5.566, 3.624, 7.142], [2.454, 5.098, 9.446], [8.892, 8.494, 13.997], [1.274, 0.354, 9.145], [2.477, 4.132, 6.661], [10.492, 2.224, 7.836], [8.928, 5.783, 13.903], [6.331, 9.549, 10.607], [3.532, 9.632, 10.105], [5.557, 5.418, 12.187], [5.664, 2.043, 7.454], [4.088, 3.887, 6.514], [4.992, 8.235, 8.513], [2.132, 10.362, 10.434], [6.736, 4.058, 6.093], [1.159, 4.948, 10.413], [9.41, 3.754, 5.91], [3.567, 0.441, 21.719], [8.808, 0.319, 19.577], [2.155, 5.697, 22.204], [2.483, 0.44, 18.097], [2.74, 8.082, 15.112], [8.775, 2.199, 23.683], [8.777, 9.195, 23.684], [7.809, 4.826, 17.654], [1.04, 0.448, 21.918], [6.291, 3.949, 21.919], [0.718, 9.198, 23.73], [3.859, 5.233, 16.687], [10.071, 0.447, 23.31], [7.504, 9.223, 20.093], [2.12, 5.845, 15.739], [2.156, 9.197, 22.204], [2.254, 2.257, 19.928], [8.776, 5.699, 23.686], [9.623, 3.408, 14.678], [3.882, 0.75, 19.579], [7.012, 9.96, 15.631], [0.646, 7.214, 14.466], [4.806, 2.503, 19.661], [7.315, 7.287, 17.809], [3.471, 7.348, 19.555], [6.084, 9.232, 17.562], [8.819, 7.442, 21.726], [3.526, 9.195, 23.677], [8.819, 0.443, 21.727], [0.717, 2.198, 23.731], [1.167, 9.382, 18.469], [5.409, 0.281, 18.446], [8.557, 3.948, 19.364], [6.292, 0.45, 21.918], [3.566, 3.945, 21.72], [1.038, 3.947, 21.916], [4.819, 7.447, 23.305], [7.873, 5.714, 20.152], [7.407, 9.198, 22.211], [2.154, 2.198, 22.203], [0.074, 0.763, 18.833], [5.965, 2.198, 23.732], [2.34, 5.656, 20.168], [4.373, 5.537, 18.613], [8.152, 10.203, 17.767], [4.818, 0.446, 23.304], [10.071, 3.947, 23.31], [1.252, 2.171, 17.827], [10.34, 3.561, 18.688], [1.04, 7.447, 21.917], [6.292, 7.449, 21.92], [3.494, 3.948, 19.627], [4.819, 3.947, 23.304], [5.966, 5.697, 23.732], [4.674, 6.874, 15.905], [9.102, 10.277, 15.988], [2.106, 7.604, 18.084], [7.406, 2.199, 22.21], [3.524, 2.196, 23.674], [3.526, 5.699, 23.675], [0.719, 5.696, 23.73], [10.071, 7.447, 23.309], [2.638, 1.232, 13.545], [8.549, 7.584, 19.63], [3.568, 7.443, 21.719], [7.906, 2.135, 19.913], [10.075, 8.881, 19.602], [8.816, 3.946, 21.727], [7.406, 5.698, 22.212], [5.965, 9.2, 23.731], [3.996, 2.352, 14.676], [2.538, 9.228, 20.081], [7.655, 3.454, 12.854], [2.211, 1.795, 12.395], [0.852, 5.592, 17.923], [1.829, 7.003, 15.108], [0.303, 9.415, 16.557], [6.382, 0.028, 14.529], [7.101, 7.491, 12.424], [5.044, 8.215, 18.91], [9.139, 1.053, 14.427], [4.02, 8.039, 15.766], [1.53, 2.985, 12.376], [9.646, 2.118, 15.117], [2.446, 3.933, 17.804], [2.231, 10.357, 15.45], [4.706, 3.743, 15.89], [10.089, 1.729, 16.39], [8.095, 6.144, 17.66], [2.425, 1.972, 16.035], [6.77, 10.021, 13.296]]}, "structure_after_r2SCAN": {"cell_angstrom": [10.5, 10.5, 29.0], "elements": "O O O Si O O Si O O Si Si Si O O Si Si O Si O Si O Si Si Si O O Si O Si O O O Si Si O O Si O O Si O O Si O O O O O O O O O O Si O Si Si O O Si O O O O O O O O Si O O O O Hf Hf O O O O O O O O Hf Hf O O Hf O O O Hf O O O O Hf Hf O O O O Hf O Hf O O O Hf O Hf Hf O O O O O Hf Hf Hf O O O Hf Hf O O Hf O Hf O O O Hf O Hf O O O O Hf O Hf O O B Hg B O B O O O B O B O Hg O O B O O", "tags": "0110111100111100010000100000110111010111101111010000110011100111100010102121122122212112121111111122221112222122121112211221221112222211211222111111111111111111111", "positions_angstrom": [[9.99, 1.163, 5.465], [7.403, 1.338, 11.168], [5.37, 1.08, 14.563], [6.334, 0.602, 7.254], [10.128, 8.26, 9.46], [9.313, 6.721, 17.918], [8.919, 4.301, 13.366], [0.99, 9.542, 11.311], [8.33, 4.993, 7.957], [7.31, 4.896, 9.221], [10.437, 1.368, 9.194], [4.914, 8.854, 10.012], [8.618, 9.44, 11.41], [0.029, 2.508, 10.332], [10.016, 8.405, 7.845], [2.273, 7.023, 7.075], [2.165, 5.665, 6.176], [9.683, 7.216, 13.573], [5.89, 4.426, 8.541], [10.462, 2.546, 6.254], [2.137, 4.033, 8.246], [7.879, 7.685, 6.031], [4.537, 4.205, 11.738], [8.198, 4.75, 6.34], [9.816, 9.944, 7.344], [5.176, 10.099, 6.702], [4.969, 8.501, 6.924], [7.59, 0.715, 6.236], [7.107, 2.891, 11.385], [7.028, 6.238, 10.093], [8.616, 7.689, 7.469], [5.511, 3.028, 11.203], [0.54, 3.714, 11.246], [10.135, 8.702, 10.999], [2.608, 6.528, 8.6], [7.84, 3.739, 10.205], [9.007, 10.452, 6.019], [3.866, 3.658, 13.085], [3.64, 4.719, 10.467], [7.602, 0.1, 10.139], [2.498, 1.26, 11.179], [3.49, 7.952, 6.48], [6.1, 6.678, 11.37], [10.076, 7.433, 12.008], [9.169, 0.464, 9.618], [4.354, 9.303, 16.135], [8.546, 9.016, 5.268], [9.89, 4.415, 12.106], [6.987, 0.029, 8.619], [0.841, 7.789, 7.124], [8.214, 6.169, 5.497], [1.482, 3.083, 5.893], [4.808, 7.548, 10.961], [7.652, 8.95, 12.728], [6.249, 7.796, 6.186], [5.566, 3.624, 7.142], [2.436, 5.104, 9.437], [8.778, 8.592, 13.932], [1.257, 0.387, 9.132], [2.477, 4.132, 6.661], [10.492, 2.224, 7.836], [8.82, 5.872, 13.85], [6.27, 9.578, 10.601], [3.482, 9.634, 10.1], [5.525, 5.422, 12.17], [5.664, 2.043, 7.454], [4.088, 3.887, 6.514], [4.992, 8.235, 8.513], [2.104, 10.407, 10.425], [6.736, 4.058, 6.093], [1.139, 4.969, 10.402], [9.41, 3.754, 5.91], [3.413, 0.6, 21.609], [8.653, 0.486, 19.472], [2.001, 5.857, 22.094], [2.326, 0.573, 17.995], [2.612, 8.185, 15.028], [8.621, 2.358, 23.573], [8.623, 9.354, 23.574], [7.68, 5.004, 17.518], [0.886, 0.607, 21.808], [6.137, 4.108, 21.809], [0.564, 9.358, 23.62], [3.768, 5.32, 16.58], [9.917, 0.606, 23.201], [7.341, 9.377, 19.976], [2.029, 5.929, 15.623], [2.002, 9.357, 22.094], [2.087, 2.409, 19.82], [8.622, 5.858, 23.576], [9.54, 3.518, 14.654], [3.722, 0.893, 19.469], [6.886, 9.99, 15.55], [0.498, 7.326, 14.468], [4.629, 2.65, 19.543], [7.214, 7.467, 17.664], [3.305, 7.482, 19.44], [5.956, 9.352, 17.489], [8.665, 7.601, 21.616], [3.372, 9.355, 23.567], [8.665, 0.602, 21.618], [0.563, 2.358, 23.622], [1.003, 9.53, 18.398], [5.248, 0.399, 18.353], [8.388, 4.107, 19.236], [6.138, 0.609, 21.808], [3.412, 4.104, 21.61], [0.884, 4.107, 21.806], [4.665, 7.607, 23.195], [7.712, 5.873, 20.038], [7.253, 9.358, 22.101], [2.0, 2.358, 22.093], [-0.068, 0.917, 18.766], [5.811, 2.357, 23.622], [2.17, 5.806, 20.058], [4.217, 5.663, 18.507], [8.017, 10.367, 17.672], [4.664, 0.606, 23.194], [9.917, 4.106, 23.2], [1.09, 2.306, 17.715], [10.166, 3.717, 18.579], [0.886, 7.606, 21.808], [6.138, 7.608, 21.81], [3.315, 4.093, 19.519], [4.665, 4.107, 23.195], [5.812, 5.857, 23.623], [4.55, 6.962, 15.783], [8.959, 10.367, 15.9], [1.935, 7.758, 17.981], [7.252, 2.358, 22.1], [3.37, 2.355, 23.564], [3.372, 5.858, 23.565], [0.565, 5.856, 23.62], [9.917, 7.606, 23.2], [2.584, 1.243, 13.511], [8.402, 7.745, 19.527], [3.414, 7.603, 21.609], [7.745, 2.298, 19.804], [9.915, 9.052, 19.53], [8.662, 4.105, 21.618], [7.252, 5.858, 22.102], [5.811, 9.359, 23.622], [3.906, 2.41, 14.645], [2.392, 9.376, 19.976], [7.603, 3.51, 12.824], [2.168, 1.834, 12.37], [0.699, 5.718, 17.726], [1.714, 7.102, 15.036], [0.165, 9.541, 16.478], [6.262, 0.076, 14.461], [7.031, 7.522, 12.39], [4.899, 8.308, 18.803], [8.95, 1.182, 14.38], [3.9, 8.131, 15.663], [1.47, 3.013, 12.375], [9.504, 2.224, 15.07], [2.278, 4.076, 17.682], [2.108, 10.438, 15.404], [4.626, 3.807, 15.845], [9.967, 1.824, 16.327], [7.985, 6.314, 17.538], [2.301, 2.08, 15.96], [6.64, 10.074, 13.225]]}, "run_times": ["melt and quench of 2 cells with the learned potential PET-MAD, 64 runs (163 atoms): 2,008 to 6,392 s each on 4 vCPUs (AMD EPYC, Intel Xeon).", "r²SCAN relaxation, 120 runs (163 atoms): 135 to 1,587 s each on 16 vCPUs (AMD EPYC, Intel Xeon).", "HSE06 single point, 3 runs (163 atoms): 745 to 1,022 s each on 16 vCPUs (Intel Xeon)."]}